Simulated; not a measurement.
{"formula": "ScCoSb", "space_group": "P-62m", "property": "altermagnetism and spin splitting", "method": {"name": "r²SCAN", "program": "dft", "known_error": "Its classing of a given order agreed with a second analysis for all 137 antiferromagnets in our tests, so it is as sure as the calculated order and structure."}, "notes": ["The values leave out spin–orbit coupling.", "The remaining notes are on the crystal's structure and ground state.", "r²SCAN puts the magnetic metals Cr, Fe and Co too low in energy beside many of their compounds, so one that has been made can seem unstable, most of all where that element is among its competing phases.", "r²SCAN can give a metal moments that are too large, or that the real one lacks, and can choose the wrong order."], "caution": "The crystal's structure or ground state is in some doubt; see the notes after the results.", "values": {"is_altermagnet": false, "largest_spin_moment_within_a_sphere_μB": 1.31}, "structure": {"cell": {"a": 6.783, "c": 4.049}, "sites": [["Sc", "3f", 0.4204, 0, 0], ["Co", "3g", 0.7577, 0, 0.5], ["Sb", "1a", 0, 0, 0], ["Sb", "2d", "1/3", "2/3", 0.5]], "relaxed_in": "r²SCAN", "starting_structure": "a guess, made by putting other elements into a structure that a learned potential had relaxed, and scaling its cell"}, "ground_state": {"method": "r²SCAN", "program": "dft", "energy_above_hull_meV_per_atom": 149, "magnetic_order": "antiferromagnetic"}, "notes_on_the_results": {"notes": ["In the calculated order, spins are parallel out to 2.85 Å, and opposed in all of the Co–Co pairs at 4.05 Å and in none at 4.55 Å. The real crystal's pattern can be another.", "It isn't an altermagnet, since a translation takes one spin's atoms to the other's, which makes the two spins' bands the same at every k-point. None of the orders that were searched is one.", "The remaining notes are on the crystal's structure and ground state.", "Another structure of this formula, one built by analogy with a form of ScCoP, in space group Pnma, lies 51 meV per atom below the crystal."]}}